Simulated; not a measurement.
{"property": "adsorption energy", "adsorbate": "O2", "adsorbate_name": "oxygen", "adsorbate_formula": "O2", "surface": "bare Ni(111)", "series": ["Adsorption of light diatomic gases on bare Ni(111), changing the molecule", "Adsorption of oxidants on bare Ni(111), changing the oxidant", "Adsorption of O2 on the close-packed faces of bare metals, changing the metal"], "definition": "The energy of the slab with one adsorbate, less those of the relaxed clean slab and the free adsorbate, so that a negative one means binding. It has no zero-point, thermal or spin–orbit term.", "method": "Plane-wave PAW DFT, with a dipole correction and Gaussian smearing of 0.2 eV, extrapolated to none. r²SCAN+rVV10 relaxed the slabs at a cutoff of 570 eV with a shifted 2×2 mesh, and their energies are single points with a shifted 3×3 mesh. rev-vdW-DF2, vdW-DF2 and RPBE each relaxed the lowest structure and its references again, with no search of its own (so a looser form may be lower in it) and with the slab scaled to its own lattice, at 510 eV (570 for vdW-DF2). The free adsorbate is in a box, at Γ with 0.01 eV of smearing. The DFT code's cutoffs are the middle of a smooth edge, and its single points have its search for lower electronic states. Its runs with the adsorbate are spin-polarised, with a free moment.", "slab": "The slab was cut from the bulk crystal, with 4 atomic layers. The lowest 2 are held at the bulk's places. Its cell has 64 Ni, and one adsorbate on one side, which is 1.20 per nm².", "search": "The learned potential PET-MAD with D3 and another learned potential proposed poses from 208 starts and 24 further moves. DFT took a few steps in 9 trials, and went on to relax 4. The search was for the whole molecule, and didn't look for its reactions, whose products may lie much lower. Starts were put in contact, so a barrier may lie between the gas and a structure here.", "known_errors": "Against 21 measured energies of atoms, CH₃, CO and NO on late transition metals, most at a higher coverage than ours, r²SCAN+rVV10 failed our check. It missed them by 0.55 eV on average (23% of their mean), always binding too strongly, and changes between like cases by 0.14 eV (38%). The other methods' errors in the energies were 20% in rev-vdW-DF2, 8% in vdW-DF2 and 8% in RPBE. For CO and NO alone r²SCAN+rVV10's error was 51%, and it put CO on another site on 4 of 5 metals where it is measured on top. Against the RPA on its own structures, on Cu, Ru, Mo and TiN, r²SCAN+rVV10 bound molecules more strongly by 0.42 eV on average (44%, in 38 cases), and atoms and radicals by 0.45 eV (12%, in 17). rev-vdW-DF2 did so by 21% and 13%. In 70 random cases, two searches that were at least as thorough as this one differed by over 0.05 eV in five (by up to 1.2 eV, or about 50%), and in a sixth only one of them found a minimum with the molecule whole. So a lower structure is missed in a few per cent or more. In 25 cases, 1.3 to 2 times the area moved the energy by 0.02 eV on average (1%), and 0.19 at most. On ten metallic faces two more held layers moved CO's and O's energies by 0.06 eV on average (2%), and by 0.13 at most.", "adsorption_energy_eV": {"r²SCAN+rVV10": -1.77, "rev-vdW-DF2": -1.67, "vdW-DF2": -1.57, "RPBE": -1.01}, "agreement": "The 4 functionals agree on the sign. They span 0.76 eV, or 43% of r²SCAN+rVV10's value.", "lower_product_from_another_start": {"about": "So in r²SCAN+rVV10 the whole adsorbate is at best metastable. The barrier to this wasn't calculated and may be high, and other products may lie lower.", "binding": "It is split into 2 × O (bonded to the surface's Ni). Within the adsorbate 1 O–O bond opened.", "energy_from_the_same_zero_eV": {"r²SCAN+rVV10": -4.98, "rev-vdW-DF2": -4.77, "vdW-DF2": -4.57, "RPBE": -3.99}}, "log10_of_the_desorption_rate_per_s": {"about": "Only an estimate, which takes the binding energy for the barrier. Its prefactor of 1e15 per second is assumed, and could be off by two or three powers of ten. Each 0.1 eV of error in the energy is about another, and r²SCAN+rVV10 mostly binds too strongly, so the true rate is probably higher, and may lie outside the range. A reaction may come first.", "150 °C": {"r²SCAN+rVV10": -6, "range_over_the_functionals": [-6, 3]}, "300 °C": {"r²SCAN+rVV10": -1, "range_over_the_functionals": [-1, 6]}}, "in_r²SCAN+rVV10": {"geometry": {"about": "A bond here is a distance within 0.4 Å of the sum of two covalent radii, or 0.3 Å with H.", "binding": "1 of its O is bonded to 1 Ni of the surface; 1 of its O is bonded to 2 Ni of the surface.", "bonds_to_the_surface": {"adsorbate O to surface Ni": {"ang": [1.82, 1.9, 1.91], "bond_index_ICOBI": [0.42, 0.33, 0.33]}}, "height_of_its_lowest_O_over_the_outermost_Ni_ang": 1.51, "its_most_changed_bonds_free_and_adsorbed_ang": {"O–O": [[1.205, 1.454]]}, "largest_move_in_the_slab_but_for_H_ang": {"Ni": 0.1}, "shortest_distance_to_its_periodic_images_ang": 8.59}, "parts_of_the_energy_eV": {"straining_the_slab": 0.12, "straining_the_adsorbate": 1.42, "joining_the_two_in_those_shapes": -3.31}, "rVV10's_term_within_the_whole_eV": -0.18, "bader_charges_e": {"net_on_the_adsorbate's_atoms": -0.97, "at_its_closest_bonds_before_and_after": {"adsorbate O": [0.0, -0.45], "surface Ni": [-0.03, 0.23]}}, "dipole_of_the_free_adsorbate_debye": 0.0, "work_function_clean_and_covered_eV": [4.99, 5.43], "d_band_centre_of_the_clean_site_from_the_fermi_level_eV": {"Ni": -1.88}, "moments_muB": {"free_adsorbate": 2.0, "clean_slab": 50.65, "slab_with_the_adsorbate": 50.54, "of_which_on_the_adsorbate_by_hirshfeld": 0.27, "sum_of_the_slab's_atoms'_sizes_clean_and_covered": [50.6, 50.3]}, "vibrations": {"about": "Harmonic and unscaled. The slab is fixed but for atoms bonded to the adsorbate (unless 6.5 or more times as heavy as their partner), so some modes are partly the slab's. The zero-point change is with all of it fixed. The adsorbed list has only modes with over 12% of their kinetic energy on the adsorbate. Modes against the surface are rough, and those under 100 cm⁻¹ aren't listed.", "free_per_cm": [1627], "adsorbed_per_cm": [717, 516, 468, 364, 252, 150, 150, 133], "change_of_zero_point_energy_on_adsorption_eV": 0.04}, "other_relaxed_structures": [{"binding": "2 of its O are each bonded to 1 Ni of the surface.", "closest_bonds": ["adsorbate O to surface Ni, 1.83 Å", "adsorbate O to surface Ni, 1.83 Å"], "energy_from_the_same_zero_eV": -1.44}], "structure": {"about": "In Å, from the slab's nearest atom, with z along the outward normal.", "cell_ang": [[9.801, 0.0, 0.0], [-4.901, 8.488, 0.0], [0.0, 0.0, 23.0]], "adsorbate": ["O -1.74 -1.00 1.47", "O -0.50 -0.29 1.72"], "nearest_atoms_of_the_slab": ["Ni 0.00 0.00 0.00", "Ni -2.56 -0.05 0.04", "Ni -1.32 -2.18 0.04", "Ni -3.79 -2.19 -0.06", "Ni -1.29 2.12 -0.04", "Ni 1.19 -2.17 -0.04", "Ni 1.18 2.11 -0.06", "Ni 2.42 -0.03 -0.06", "Ni -2.50 -1.44 -2.03", "Ni -4.98 -0.03 -0.06", "Ni -2.51 -4.29 -0.06", "Ni -1.29 0.67 -2.02", "Ni -0.07 -1.44 -2.02"]}}, "as_the_other_functionals_relaxed_it": {"rev-vdW-DF2": {"lattice_longer_by_percent": 0.9, "bond_from_its_O_to_Ni_ang": 1.81}, "vdW-DF2": {"lattice_longer_by_percent": 4.4, "bond_from_its_O_to_Ni_ang": 1.84}, "RPBE": {"lattice_longer_by_percent": 2.5, "bond_from_its_O_to_Ni_ang": 1.84}}, "orbital_levels_from_the_vacuum_eV": {"about": "An empty level within 1.2 eV of the vacuum is left out.", "r²SCAN+rVV10": {"free_adsorbate": {"highest_filled": -7.38, "lowest_empty": -3.94}}}, "runs_below": "They are those on the slab with its adsorbate, and any that ran out of memory. The references' had like inputs, and are left out with their warnings. The first steps were stopped after six on purpose, which the DFT code can call a failure.", "run_times": ["relaxations with a learned potential, and not DFT (66 atoms): 21 s on one shared H100.", "search for poses with the learned potential PET-MAD-S 1.6.0 and D3 (66 atoms): 493 s on 16 vCPUs (AMD EPYC).", "r²SCAN+rVV10 first steps from several poses in the DFT code, 3 runs (66 atoms): 300 to 1,313 s each on 8 vCPUs (AMD EPYC).", "r²SCAN+rVV10 relaxation, 2 runs (66 atoms): 282 to 421 s each on 8 vCPUs (AMD EPYC).", "r²SCAN+rVV10 forces at displaced structures, for vibrations, in the DFT code (66 atoms): 5,606 s on 8 vCPUs (AMD EPYC).", "r²SCAN+rVV10 single point, 3 runs (66 atoms): 660 to 1,070 s each on 16 vCPUs (AMD EPYC).", "rev-vdW-DF2 relaxation, 2 runs (66 atoms): 131 to 148 s each on 8 vCPUs (AMD EPYC).", "rev-vdW-DF2 single point, 2 runs (66 atoms): 210 to 275 s each on 16 vCPUs (AMD EPYC).", "vdW-DF2 relaxation, 2 runs (66 atoms): 228 to 336 s each on 8 vCPUs (AMD EPYC).", "vdW-DF2 single point, 2 runs (66 atoms): 256 to 277 s each on 16 vCPUs (AMD EPYC).", "RPBE relaxation, 2 runs (66 atoms): 142 to 156 s each on 8 vCPUs (AMD EPYC).", "RPBE single point, 2 runs (66 atoms): 214 to 216 s each on 16 vCPUs (AMD EPYC)."]}